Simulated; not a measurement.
{"formula": "MnRhTiSe4", "space_group": "Cm", "property": "Bader charges", "method": {"name": "r²SCAN, with Bader's analysis of the density", "program": "our DFT code", "known_error": "In our tests on over 100 crystals, our DFT code's and VASP's mean charges of an element differed by 0.01 e in the median, and by about 0.3 e at most, in perchlorates, where our DFT code's match a calculation with all the electrons."}, "notes": ["Sites are numbered by element in the order of the structure's list, and are given only where an element's atoms differ by 0.05 e or more.", "A Bader charge is not an oxidation state: in a salt it's usually smaller, and in an alloy it also counts how the atoms share the space.", "Our own script averages the atoms' charges, and gives any maximum of the density on a bond between two like atoms of a non-metal or metalloid to those atoms.", "Electrons between the atoms, as in an electride, count as an atom's unless the density has a maximum there.", "The remaining notes are on the crystal's structure and ground state.", "Without a U, r²SCAN can turn an insulating sulfide or selenide with moments into a metal, as r²SCAN did GaV₄S₈ in our tests, though most such metals had no gap in HSE06 either.", "r²SCAN can give a metal moments that are too large, or that the real one lacks, and can choose the wrong order."], "structure": {"cell": {"a": 13.627, "b": 3.622, "c": 6.224, "beta": 115.57}, "sites": [["Mn", "2a", 0, 0, 0], ["Rh", "2a", 0.2539, 0, 0.2916], ["Ti", "2a", 0.7456, 0, 0.6854], ["Se", "2a", 0.1146, 0, 0.4598], ["Se", "2a", 0.3567, 0, 0.0163], ["Se", "2a", 0.6402, 0, 0.985], ["Se", "2a", 0.8812, 0, 0.5307]], "relaxed_in": "r²SCAN", "starting_structure": "a calculated one from the Open Quantum Materials Database"}, "values": {"mean_charges_e": {"Mn": 1.14, "Rh": 0.24, "Ti": 1.64, "Se": -0.75}, "charges_of_unlike_sites_e": {"Se1": -0.8, "Se2": -0.91, "Se3": -0.72, "Se4": -0.6}, "mean_basin_volumes_Å3": {"Mn": 12.0, "Rh": 15.7, "Ti": 9.8, "Se": 25.2}}, "ground_state": {"method": "r²SCAN", "program": "our DFT code", "energy_above_hull_meV_per_atom": 39, "magnetic_order": "ferrimagnetic"}, "run_times": {"this_property": ["Our DFT code, r²SCAN single point with Bader charges (7 atoms, 768 k-points, spin-polarised): 80 s on 16 vCPUs (AMD EPYC)."]}}